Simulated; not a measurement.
{"formula": "NiCuZnAl", "space_group": "P4mm", "property": "orbital make-up of the electronic states", "method": {"name": "r²SCAN, with Löwdin's projections of the states", "program": "our DFT code", "known_error": "In our tests on 61 crystals, our DFT code and VASP agreed within 0.05 eV on a centre and 1 point on a share nine times in ten, but another choice of orbitals often changes a share by 10 to 60% of itself, and typically moves a centre by 0.1 eV, or by 0.3 for an early metal's d and 0.7 for a metal's p."}, "notes": ["Our DFT code projects the states on free atoms' orbitals, made orthogonal by Löwdin's method, and our own script averages over energy, so counts and shares are approximate.", "A shell's centre is the mean energy of the middle 80% of its filled states, over all its element's atoms, and its marks are the means around their 10% and 90% points. Its count includes its share of the bonds, so a formally empty shell has one too.", "In our tests against measurement (in arXiv:1505.05245 and arXiv:2007.11150), r²SCAN put the d states of Zn and Cd 1.6 to 3.2 eV too high.", "Energies are from the Fermi level, and states are counted down to −12 eV, or −17 for Zn 3d and Al 3p. A shell may have gaps between its marks, so its centre is a mean and needn't be a level. Weight in a distant band can pull a mark far out, and the centre too.", "Densities of states are of both spins, and are converged to about 5%, except beside narrow peaks and in dips. Those at the Fermi level are averaged over about 0.1 eV, so beside a steep edge they take in its tail.", "The rest of the states lies in shells that aren't named, such as most elements' outer s, or in no orbital, as between the atoms. Most metals' empty p shells aren't projected on, so their neighbours' counts and shares take in part of that weight."], "structure": {"cell": {"a": 2.892, "c": 5.811}, "sites": [["Ni", "1a", 0, 0, 0], ["Cu", "1a", 0, 0, 0.4912], ["Zn", "1b", 0.5, 0.5, 0.7489], ["Al", "1b", 0.5, 0.5, 0.2284]], "relaxed_in": "r²SCAN", "starting_structure": "a calculated one from the Alexandria database"}, "values": {"filled_shells": {"Ni 3d": {"electrons_per_atom": 9.0, "centre_eV": -2.11, "lower_mark_eV": -3.7, "upper_mark_eV": -1.0}, "Cu 3d": {"electrons_per_atom": 9.8, "centre_eV": -3.8, "lower_mark_eV": -5.0, "upper_mark_eV": -2.8}, "Zn 3d": {"electrons_per_atom": 10.0, "centre_eV": -7.66, "lower_mark_eV": -8.0, "upper_mark_eV": -6.9}, "Al 3p": {"electrons_per_atom": 2.7, "centre_eV": -4.49, "lower_mark_eV": -8.5, "upper_mark_eV": -1.0}}, "states_at_the_fermi_level_per_eV_per_atom": 0.32, "mean_states_per_eV_per_atom_in_ranges_from_the_fermi_level": {"−1.5 to 0 eV": 0.47, "−0.3 to 0 eV": 0.38, "0 to 0.3 eV": 0.3, "0 to 1.5 eV": 0.23}, "shares_at_the_fermi_level_percent": {"Ni 3d": 37, "Al 3p": 21, "Cu 3d": 6, "Zn 3d": 1, "the rest": 35}, "states_at_the_fermi_level_per_eV_per_atom_of_its_element": {"Ni 3d": 0.48, "Cu 3d": 0.074, "Zn 3d": 0.009, "Al 3p": 0.27}}, "ground_state": {"method": "r²SCAN", "program": "our DFT code", "energy_above_hull_meV_per_atom": 59, "magnetic_order": "none"}, "notes_on_the_results": {"notes": ["Within 1.5 eV of the Fermi level the density of states, per eV and atom and averaged over about 0.1 eV, is highest (1.00) at the lower end of that range. Within 1.5 eV of the Fermi level it is lowest (0.16) at the upper end of that range."]}, "run_times": {"this_property": ["Our DFT code, r²SCAN single point with density of states (4 atoms, 864 k-points, 6,348-point k-mesh for the density of states): 34 s on 4 vCPUs (AMD EPYC)."]}}